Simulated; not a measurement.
{"formula": "FeGe2", "space_group": "I4/mcm", "property": "vacancy", "of": {"defect": "Ge vacancy", "charge": 0}, "method": {"name": "r²SCAN supercell, relaxed in a fixed cell", "program": "dft", "known_error": "In 25 pure metals the vacancy's energy was 0.3 eV from the measured one on average and up to 1.1 eV off; no alloy or metallic compound was checked, and of magnetic compounds only two oxides, whose O vacancies were 0.3 and 0.9 eV too high."}, "notes": ["It is in an antiferromagnetic supercell of 48 atoms that repeats every 9.7 Å.", "The remaining notes are on the crystal's structure and ground state.", "r²SCAN puts the magnetic metals Cr, Fe and Co too low in energy beside many of their compounds, so one that has been made can seem unstable, most of all where that element is among its competing phases.", "r²SCAN can give a metal moments that are too large, or that the real one lacks, and can choose the wrong order."], "caution": "Some of these results are doubtful; see the notes after them.", "values": {"formation_energy_with_its_atom_put_in_its_element_eV": 1.21, "the_same_with_no_atom_moved_eV": 1.55, "element_as": "Ge (space group Fd-3m)", "change_of_net_moment_muB": 0.0}, "structure": {"cell": {"a": 5.911, "c": 4.918}, "sites": [["Fe", "4a", 0, 0, 0.25], ["Ge", "8h", 0.1546, 0.6546, 0]], "relaxed_in": "r²SCAN", "starting_structure": "a calculated one from the Materials Project"}, "ground_state": {"method": "r²SCAN", "program": "dft", "energy_above_hull_meV_per_atom": 130, "magnetic_order": "antiferromagnetic"}, "notes_on_the_results": {"notes": ["Relaxing moves the nearest atoms: 4 Fe by 0.09 Å outwards on average; 3 Ge by between 0.13 Å inwards and 0.35 Å outwards.", "A learned potential (PET-OMat) gave DFT its first guess. It also pushed the atoms around this vacancy to look for other minima, and the lowest that it reached in that way led DFT to a higher form. From the undistorted crystal, DFT reached the same energy. Also relaxed: the same site from a pushed guess, 0.80 eV higher (its largest move is Fe's 2.26 Å and its shortest new contact is Fe–Fe at 2.67 Å). That comparison is only on the relaxation's coarser k-points.", "The crystal lies above a mixture that has elemental Ge, so Ge's chemical potential in it may be above the element's, which would raise the energy by as much."]}, "run_times": {"this_property": ["The learned potential PET-OMat, relaxations of a supercell with a vacancy (47 atoms, 1 defect position): 26 s on 16 vCPUs (AMD EPYC).", "r²SCAN relaxation in a fixed cell, 4 runs (3×3×3 k-mesh, spin-polarised): from 1.7 min (47 atoms, 5 steps) to 4.7 min (47 atoms, 8 steps) on 16 vCPUs (AMD EPYC), summing to 11 min.", "r²SCAN single point, 3 runs (spin-polarised): from 17 s (12 atoms, 864 k-points) to 7.3 min (47 atoms, 6×6×6 k-mesh) on 16 vCPUs (AMD EPYC), summing to 8.9 min.", "r²SCAN single point (12 atoms, 108 k-points, spin-polarised): 14 s on 4 vCPUs (AMD EPYC).", "Together these used 5.5 vCPU-hours.", "Its runs, timed or not, include those on the perfect crystal, but not any shared ones behind its element's energy."]}}